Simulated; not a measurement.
{"title": "Dissociative adsorption, on bare cubic TaN(100), distorted: W(CO)₆ dissociates at its bond to CO", "sort": "dissociative adsorption", "process": "Steps of this sort occur in chemical vapour and atomic layer deposition. These molecules and this surface are one of many combinations that were calculated for comparison, and need not be a working process.", "equation": "W(CO)₆ → W(CO)₅* + CO*", "notation": "A star marks what is bound to the surface. CO is carbonyl.", "surface": "bare cubic TaN(100), distorted", "molecules": ["W(CO)₆, hexacarbonyltungsten"], "series": [{"series": "on several surfaces: W(CO)₆ dissociates at its bond to CO", "what_changes": "the surface", "here": "bare cubic TaN(100), distorted"}, {"series": "on bare cubic TaN(100), distorted: WL₆ dissociates at its bond to L", "what_changes": "the ligand L", "here": "CO"}], "method": {"slab": "The slab was cut from the bulk crystal, with 3 atomic layers. The lowest is held at the bulk's places. The best arrangements from annealing with the learned potential PET-MAD-S were at most 0.01 eV lower in DFT. The cell has r²SCAN+rVV10's own lattice constants. Real cubic TaN has vacancies. This perfect, thin slab distorts, which lifts one top N in four and lowers the energy by about 0.17 eV for each top Ta. That pattern is this cell's, not a measured one, and an adsorbate can change it. For this record DFT relaxed all but the 32 held atoms of the slab's 96 (Ta₄₈N₄₈), in a periodic cell of 12.41 by 12.41 Å at 90° (1.54 nm²) that is 22.5 Å high.", "dft": "Plane-wave PAW DFT in our DFT code, with a cutoff of 540 eV (around which the plane waves fade out), a 3×3 mesh of k-points centred on Γ, Gaussian smearing of 0.2 eV and a dipole correction. Each gas is one molecule in a box, at the same cutoff. Structures were converged on r²SCAN+rVV10's own forces, to 0.03 eV/Å unless a doubt says otherwise, by our optimiser, in which a learned potential only chooses the next point. Each energy is then a single point with a search for lower electronic states, magnetic ones included. The values in rev-vdW-DF2 and RPBE are such single points on r²SCAN+rVV10's structures, and not those methods' own minima or saddles. RPBE has no dispersion term, so can put a state that dispersion binds, as it does a large adsorbed molecule, far too high.", "search": "Paths were searched with the potential PET-MAD (PET-MAD-S 1.6, learned from r²SCAN without spin), with D3(BJ) added. From 18 choices of reacting atoms it relaxed 224 poses with the bonds half made, tried to climb from 36 of them to saddles, and drove the bonds from 20 other starts, and found 28 paths, repeats included. The choices were of these sorts: with the molecule's W brought to an N atom bonded to five Ta, and its C to a Ta atom bonded to five N; over one Ta atom; with the molecule's W brought to a Ta atom bonded to five N, and its C to a Ta atom bonded to five N; with only the ligand brought to a Ta atom bonded to five N. A second learned potential made 174 further searches for saddles and relaxed 200 poses of the adsorbed gas. 3 of the lowest paths were then tried in DFT. A path, or another reaction altogether, may exist.", "warnings": "The optimiser's points go through the program's interface for dynamics, which can warn of a trajectory's energy whenever the search jumps to an unrelated structure. A real change of electronic state at a given structure shows against its single point, and is then listed as a doubt."}, "known_errors": ["This sort of step missed our check against measurements. Against 10 barriers from the gas to the dissociation of H₂, CH₄ and NH₃ on elemental metals, derived from experiments, r²SCAN+rVV10 was off by 0.34 eV on average (55% of their mean size), and too low in 9. Of 24 differences over 0.3 eV between those cases, r²SCAN+rVV10 had the right sign in 24, and was off by 0.26 eV (35%) on average. Most of the references are for a rigid face, where ours relaxes. That of H₂ on Ru is on the way in from the gas, where ours is a later saddle. No precursor was checked.", "In 97 random steps of this kind, searched with one potential, a second search with twice the tries found a path more than 0.1 eV lower, or one with no barrier, in 16, where barriers averaged 0.9 eV. Three slower ones hadn't ended, and neither search can find a mechanism that wasn't among its routes.", "On our structures, mostly of non-metals, VASP's single points repeated 133 of r²SCAN+rVV10's barriers to 0.008 eV on average (1% of their mean size), and 159 reaction energies to 0.012 eV (1%). A finer k-mesh moved such values by under 0.01 eV on average (under 1%), and by 0.17 eV at most.", "This face's energies depend on the slab's thickness. Molecules and reactions weren't tested so. ", "Energies are electronic ones, extrapolated to no smearing, with no zero-point, thermal or entropy terms and no spin–orbit coupling. They hold for this slab and coverage, and the slab's size wasn't varied for this case."], "doubts": ["Some of these results are doubtful; see the notes after them."], "reacting_bonds": {"where_the_product's_search_began": "with the molecule's W brought to a Ta atom bonded to five N, and its C to a Ta atom bonded to five N", "bonds_to_break": ["W97–C98"], "pairs_that_the_search_drew_together": ["W97–Ta74", "C98–Ta73"]}, "outcome": "No path for this step was found, so the barrier is unknown. One search ended thus: “The search hadn't ended after 173 DFT calculations.” The surface after the step is the product that the potential put first, relaxed by DFT. The lowest product found is another.", "values": [{"quantity": "barrier", "definition": "No path was found.", "eV": null}, {"quantity": "adsorption energy", "definition": "The energy of the adsorbed complex less that of the reactants apart. It's negative where the gas binds, before it reacts. Only places near the reacting sites were searched.", "eV": {"r²SCAN+rVV10": -3.53, "rev-vdW-DF2": -2.6, "RPBE": 0.15}, "agreement": "The slab's 2 methods with dispersion agree on the sign, and span 0.93 eV, or 26% of r²SCAN+rVV10's value. RPBE, without dispersion, has the opposite sign to r²SCAN+rVV10."}, {"quantity": "reaction energy", "definition": "The energy of the surface after the step less that of the reactants apart. It's negative where the step releases energy.", "eV": {"r²SCAN+rVV10": -3.48, "rev-vdW-DF2": -2.49, "RPBE": -0.04}, "agreement": "The slab's 2 methods with dispersion agree on the sign, and span 0.99 eV, or 28% of r²SCAN+rVV10's value. RPBE, without dispersion, has the same sign as r²SCAN+rVV10."}, {"quantity": "reaction energy to the lowest product found", "definition": "The same equation's energy, to the lowest product of a separate search over sites and conformers, which a learned potential proposed and DFT relaxed. No path to that product was calculated. This case's series take this value. Its route or site, before it relaxed: with the molecule's W brought to a Ta atom bonded to five N, and its C to a Ta atom bonded to five N. In it Ta73 is bonded to C100, N89, N92, N88, N85 and N57; Ta74 is bonded to N89, N90, N58, N86, O109 and N85; W97 is bonded to C108, C102, C104, C98, C106 and Ta70; C100 is bonded to O101 and Ta73.", "eV": {"r²SCAN+rVV10": -4.09, "rev-vdW-DF2": -3.36, "RPBE": -0.89}, "agreement": "The slab's 2 methods with dispersion agree on the sign, and span 0.73 eV, or 18% of r²SCAN+rVV10's value. RPBE, without dispersion, has the same sign as r²SCAN+rVV10."}], "notes": ["rev-vdW-DF2's values are less sure, since the program warned of the adsorbed complex and the surface after the step (density in vacuum).", "In rev-vdW-DF2 the atoms' moments differ much from r²SCAN+rVV10's in the surface before the step, the adsorbed complex and the surface after the step.", "RPBE's values are less sure, since the program warned of the adsorbed complex and the surface after the step (density in vacuum, unconfirmed state).", "In RPBE the atoms' moments differ much from r²SCAN+rVV10's in the surface before the step and the surface after the step."], "states": {"about": "All of these are r²SCAN+rVV10's, unless a key names another method. An atom's number is its place in the cell, and a bonded neighbour is any atom within about 1.3 times the sum of the covalent radii, which at a saddle can be a mere contact. Energies count from the surface before the step, with any arriving gas far away. Stiff vibrations are the harmonic ones above 1300 cm⁻¹, of the atoms around the reacting bonds alone. Atoms' moments are Hirshfeld's. Where a molecule has no bound empty level, its LUMO is a state of its box. A d band's centre is taken from 10 eV below the Fermi level to 5 eV above. The dipole is the whole cell's, and is positive where its positive end is on top.", "in_order": [{"state": "the surface before the step", "is": "a minimum", "bonded_neighbours_Å": {"Ta73": "N57 2.12, N92 2.15, N89 2.19, N88 2.20, N85 2.37", "Ta74": "N58 2.12, N90 2.15, N89 2.19, N86 2.20, N85 2.38"}, "bader_charges_e": {"Ta73": 1.82, "Ta74": 1.82}, "moments_muB": {"cell": 0.12, "Ta73": -0.02, "Ta74": -0.01}, "work_function_eV": 3.34, "d_band_centres_from_the_fermi_level_eV": {"Ta73": -0.02, "Ta74": -0.02}, "dipole_e_Å": 0.33}, {"state": "the arriving gas", "is": "a molecule of WC₆O₆", "lengths_Å": {"W97–C98": 2.05}, "stiff_vibrations_per_cm": [1567, 1568, 1599, 1624, 1698, 2076], "bonded_neighbours_Å": {"W97": "C108 2.05, C100 2.05, C104 2.05, C102 2.05, C106 2.05, C98 2.05", "C98": "O99 1.14, W97 2.05"}, "bader_charges_e": {"W97": 1.63, "C98": 0.9}, "homo_lumo_gap_eV": {"r²SCAN+rVV10": 3.86}}, {"state": "the adsorbed complex", "is": "a minimum off the path, the lowest that was found with the gas whole, which may lie at another site", "energy_eV": -3.53, "lengths_Å": {"W97–C98": 2.26, "C102–Ta74": 2.05, "C98–Ta75": 2.05}, "stiff_vibrations_per_cm": [1305, 1324, 1407, 1584, 1624], "bonded_neighbours_Å": {"Ta74": "C102 2.05, N85 2.21, N86 2.22, N90 2.29, N89 2.33, N58 2.45", "Ta75": "C98 2.05, N91 2.21, N90 2.23, N86 2.29, N87 2.32, N59 2.44", "W97": "C106 2.00, C100 2.00, C104 2.02, C108 2.02, C98 2.26, C102 2.27", "C98": "O99 1.27, Ta75 2.05, Ta79 2.49, W97 2.26", "C102": "O103 1.28, Ta74 2.05, Ta70 2.49, W97 2.27"}, "bader_charges_e": {"Ta74": 1.95, "Ta75": 1.95, "W97": 1.54, "C98": 0.15, "C102": 0.15, "sum over the atoms from the gas": -2.48}, "moments_muB": {"cell": 0.87, "Ta74": -0.01, "Ta75": -0.02, "W97": 0.0, "C98": -0.01, "C102": 0.0}, "work_function_eV": 4.22, "dipole_e_Å": -0.48, "other_bonds_since_the_reactants": "Ta70–C102, Ta70–O103, Ta71–O107, Ta74–C102, Ta75–C98, Ta78–O101, Ta79–C98 and Ta79–O99 formed"}, {"state": "the surface after the step", "is": "a minimum", "energy_eV": -3.48, "lengths_Å": {"W97–C98": 4.9, "W97–Ta74": 3.21, "C98–Ta73": 2.02}, "stiff_vibrations_per_cm": [1336, 1393, 1451, 1577, 1589, 1633], "bonded_neighbours_Å": {"Ta73": "C98 2.02, N85 2.22, N88 2.27, N92 2.27, N89 2.34, N57 2.35", "Ta74": "N85 2.18, N86 2.23, N89 2.28, N58 2.29, N90 2.34, W97 3.21", "W97": "C106 1.95, C100 1.95, C102 1.96, C108 2.02, C104 2.08, Ta74 3.21", "C98": "O99 1.22, Ta73 2.02, Ta76 2.32"}, "bader_charges_e": {"Ta73": 1.88, "Ta74": 1.82, "W97": 1.47, "C98": 0.44, "sum over the atoms from the gas": -2.05}, "moments_muB": {"cell": -1.12, "Ta73": 0.01, "Ta74": 0.0, "W97": 0.0, "C98": 0.0}, "work_function_eV": 4.33, "dipole_e_Å": -0.54, "other_bonds_since_the_reactants": "Ta70–O101, Ta75–O103, Ta76–C98, Ta76–O99 and Ta78–O107 formed"}]}, "structures": {"about": "Positions in Å of the reacting groups and the atoms that hold them, with the vacuum along +z. The slab is periodic in its plane, so two bonded atoms may be printed a cell apart. The minima and saddles are r²SCAN+rVV10's.", "the surface before the step": "N57 10.85 4.83 8.15; N58 10.85 7.59 8.15; Ta70 7.63 7.64 10.24; Ta73 10.99 4.54 10.24; Ta74 10.99 7.87 10.24; Ta75 10.99 10.74 10.24; Ta76 10.98 1.67 10.24; Ta78 13.84 7.84 10.22; N85 9.30 6.20 10.35; N86 9.32 9.31 10.35; N88 9.32 3.10 10.35; N89 12.38 6.20 10.54; N90 12.44 9.31 10.92; N92 12.43 3.10 10.92", "the surface after the step": "N57 10.84 4.88 8.09; N58 11.08 7.72 8.08; Ta70 7.82 7.72 10.26; Ta73 10.83 4.45 10.40; Ta74 10.76 7.74 10.35; Ta75 10.91 10.81 10.21; Ta76 10.82 1.66 10.31; Ta78 14.05 7.70 10.27; N85 9.33 6.10 10.44; N86 9.24 9.38 10.40; N88 9.03 3.06 10.38; N89 12.41 6.17 10.33; N90 12.49 9.31 10.34; N92 12.61 3.06 10.25; W97 10.86 7.89 13.56; C98 10.84 3.24 12.01; O99 10.85 2.12 12.50; C100 9.01 7.77 12.93; O101 7.91 7.72 12.44; C102 10.91 9.75 12.94; O103 10.96 10.83 12.45; C104 10.84 5.90 14.17; O105 10.83 4.84 14.58; C106 12.71 7.73 12.96; O107 13.79 7.67 12.44; C108 10.87 8.41 15.51; O109 10.87 8.76 16.61"}, "notes_on_the_results": {"doubts": ["The program warned of the electronic state or energy of the lowest product (changed order, density in vacuum).", "The program warned of the lowest product in rev-vdW-DF2 (density in vacuum).", "The program warned of the lowest product in RPBE (density in vacuum).", "The program warned of the electronic state or energy of the adsorbed complex (changed order, unconfirmed state).", "The program warned of the electronic state or energy of the surface after the step (changed order, density in vacuum, unconfirmed state)."]}, "run_times": ["search for the step's paths with the learned potential PET-MAD and D3(BJ) (109 atoms): 2,745 s on 16 vCPUs (AMD EPYC).", "first guesses at the step's saddles with the learned potential PET-MAD and D3(BJ) (109 atoms): 429 s on 16 vCPUs (AMD EPYC).", "searches for saddles and their ends with a learned potential, and not DFT, 3 runs (109 atoms): 21 to 410 s each on one shared H100.", "turning groups about their bonds, with no energies: 4 s on 4 vCPUs (Intel Xeon).", "relaxations with a learned potential, and not DFT, 2 runs (109 atoms): 58 to 62 s each on one shared H100.", "checks of the proposed structures with the learned potential PET-MAD and D3(BJ), 2 runs (109 atoms): 31 to 348 s each on 8 vCPUs (AMD EPYC, Intel Xeon).", "r²SCAN+rVV10 relaxation in our DFT code, with the learned potential PET-MAD choosing the steps (96 atoms): 504 s on 16 vCPUs (AMD EPYC).", "a run of our DFT code that needed more memory (96 atoms): 13,408 s on 16 vCPUs (AMD EPYC).", "r²SCAN+rVV10 single point in our DFT code, with a search for lower electronic states, 9 runs (96 to 109 atoms): 2,526 to 6,717 s each on 32 vCPUs (AMD EPYC, AMD EPYC 9755, Intel Xeon).", "r²SCAN+rVV10 relaxation of a molecule in our DFT code, with the learned potential PET-MAD choosing the steps, 2 runs (13 atoms): 105 to 215 s each on 8 vCPUs (AMD EPYC).", "r²SCAN+rVV10 single point of a molecule in our DFT code, with a search for lower electronic states (13 atoms): 50 s on 8 vCPUs (AMD EPYC).", "r²SCAN+rVV10 search for saddles and their ends in our DFT code, with the learned potential PET-MAD choosing the steps (109 atoms): 54,522 s on 32 vCPUs (AMD EPYC).", "r²SCAN+rVV10 relaxation in our DFT code, with the learned potential PET-MAD choosing the steps, 8 runs (109 atoms): 3,007 to 11,538 s each on 32 vCPUs (AMD EPYC, AMD EPYC 9755, Intel Xeon).", "search for the lowest product with the learned potential PET-MAD and D3(BJ) (109 atoms): 545 s on 16 vCPUs (AMD EPYC).", "rev-vdW-DF2 single point in our DFT code, with a search for lower electronic states, 4 runs (96 to 109 atoms): 329 to 1,018 s each on 32 vCPUs (AMD EPYC, AMD EPYC 9755, Intel Xeon, Intel Xeon 6975P-C).", "RPBE single point in our DFT code, with a search for lower electronic states, 4 runs (96 to 109 atoms): 471 to 2,389 s each on 32 vCPUs (AMD EPYC, AMD EPYC 9755, Intel Xeon 6975P-C).", "rev-vdW-DF2 single point of a molecule in our DFT code, with a search for lower electronic states (13 atoms): 41 s on 8 vCPUs (AMD EPYC).", "RPBE single point of a molecule in our DFT code, with a search for lower electronic states (13 atoms): 24 s on 8 vCPUs (AMD EPYC).", "r²SCAN+rVV10 force constants by finite differences in our DFT code, 2 runs (109 atoms): 17,709 to 19,928 s each on 32 vCPUs (Intel Xeon, Intel Xeon 6975P-C).", "r²SCAN+rVV10 force constants by finite differences in our DFT code (13 atoms): 460 s on 8 vCPUs (AMD EPYC 9755).", "r²SCAN+rVV10 force constants by finite differences in our DFT code (96 atoms): 5,651 s on 16 vCPUs (Intel Xeon)."]}